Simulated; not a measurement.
{"series": "Core levels of the products of the adsorption of F2 on hydroxylated crystalline oxides", "what_changes": "the oxide", "about": "These values are gathered from the members' own records, and the series may have further members that aren't given here. A pair of members is compared in the methods that have both. The methods disagree on it if two put it in opposite orders, each by more than any stated margin, and it's otherwise too close to tell if one is within that margin. Signs are counted likewise. A percentage is null where the mean size is within the margin. Agreement between methods doesn't show that they're right.", "quantities": [{"quantity": "F 1s binding energy from the clean face's vacuum level, in eV", "methods_and_checks": ["Plane-wave PAW DFT in VASP 6.6.1, as the difference of total energies with and without a core hole, corrected on a surface for the hole's periodic images. Each functional takes the same structure, which r²SCAN+rVV10 in our DFT code relaxed, mostly from a learned potential's proposal. Each element's binding energies are tied to one measured line, so the functionals' agreement on their size shows little, and it's their changes between members that test them. The runs have a frozen core, and on our test molecules r²SCAN's 2p shifts of Al, Si, P and S were on average 6 to 7% larger than all-electron PySCF's, by up to 0.6 eV, and some metals' were off by as large a share or more. A small shift whose initial- and final-state parts nearly cancel can be off by a larger one. A member with unlike atoms of an element gives the sort that its note names. Unless the quantity names an element, that atom can be of another element from one member to the next, as the one that binds comes first. Outside metals each face has its own zero, its vacuum level, so a change of binding energy between faces includes that of their potentials, and spectra wouldn't show it as it stands. Members can differ in their site and coverage, and their own records have the known errors."], "members": [{"member": "α-cristobalite SiO₂(101) with 4.9 single silanols per nm²", "note": "1s of F, bonded to Si of the surface; its sort is unchecked against measurements", "r²SCAN": 692.44, "HSE06": 692.4, "PBEsol": 692.36}, {"member": "hydroxylated anatase TiO₂(001), with 4.7 terminal OH per nm²", "note": "1s of F, bonded to Ti of the surface; its sort is unchecked against measurements", "r²SCAN": 689.65, "HSE06": 689.66, "PBEsol": 689.63}, {"member": "hydroxylated monoclinic ZrO₂(-111), with 4.5 bridging OH per nm²", "note": "1s of F, bonded to Zr of the surface; its sort is unchecked against measurements", "r²SCAN": 688.48, "HSE06": 688.4, "PBEsol": 688.54}, {"member": "hydroxylated hexagonal La₂O₃(0001), with 10.0 OH per nm²", "note": "1s of F, bonded to 3 La of the surface; its own record has a doubt; its sort is unchecked against measurements. Its energy was slow to settle, as La₂O₃'s is without a hole too.", "r²SCAN": 687.49, "HSE06": 687.39, "PBEsol": 687.49}, {"member": "hydroxylated monoclinic HfO₂(-111), with 2.3 terminal OH and 2.3 bridging OH per nm²", "note": "1s of F, bonded to Hf of the surface; its sort is unchecked against measurements", "r²SCAN": 689.19, "HSE06": 689.11, "PBEsol": 689.25}], "agreement": {"margin": 0.1, "all methods": {"on_each_member's_sign": {"agree": 5, "disagree": 0}, "on_each_pair's_order": {"agree": 10, "disagree": 0}}, "HSE06 against r²SCAN": {"on_each_member's_sign": {"agree": 5, "disagree": 0}, "on_each_pair's_order": {"agree": 10, "disagree": 0}, "mean_difference": -0.058, "mean_absolute_difference_as_percent_of_the_mean_size": 0.0, "mean_absolute_difference_in_changes_between_members_as_percent_of_their_mean_size": 2.3}, "PBEsol against r²SCAN": {"on_each_member's_sign": {"agree": 5, "disagree": 0}, "on_each_pair's_order": {"agree": 10, "disagree": 0}, "mean_difference": 0.004, "mean_absolute_difference_as_percent_of_the_mean_size": 0.0, "mean_absolute_difference_in_changes_between_members_as_percent_of_their_mean_size": 3.3}}}, {"quantity": "shift from free F2's F bonded to F, in eV", "methods_and_checks": ["Plane-wave PAW DFT in VASP 6.6.1, as the difference of total energies with and without a core hole, corrected on a surface for the hole's periodic images. Each functional takes the same structure, which r²SCAN+rVV10 in our DFT code relaxed, mostly from a learned potential's proposal. Each element's binding energies are tied to one measured line, so the functionals' agreement on their size shows little, and it's their changes between members that test them. The runs have a frozen core, and on our test molecules r²SCAN's 2p shifts of Al, Si, P and S were on average 6 to 7% larger than all-electron PySCF's, by up to 0.6 eV, and some metals' were off by as large a share or more. A small shift whose initial- and final-state parts nearly cancel can be off by a larger one. A member with unlike atoms of an element gives the sort that its note names. Unless the quantity names an element, that atom can be of another element from one member to the next, as the one that binds comes first. Outside metals each face has its own zero, its vacuum level, so a change of binding energy between faces includes that of their potentials, and spectra wouldn't show it as it stands. Members can differ in their site and coverage, and their own records have the known errors."], "members": [{"member": "α-cristobalite SiO₂(101) with 4.9 single silanols per nm²", "note": "1s of F, bonded to Si of the surface; counted from free F2's F bonded to F; its sort is unchecked against measurements", "r²SCAN": -4.31, "HSE06": -4.34, "PBEsol": -4.48}, {"member": "hydroxylated anatase TiO₂(001), with 4.7 terminal OH per nm²", "note": "1s of F, bonded to Ti of the surface; counted from free F2's F bonded to F; its sort is unchecked against measurements", "r²SCAN": -7.1, "HSE06": -7.07, "PBEsol": -7.21}, {"member": "hydroxylated monoclinic ZrO₂(-111), with 4.5 bridging OH per nm²", "note": "1s of F, bonded to Zr of the surface; counted from free F2's F bonded to F; its sort is unchecked against measurements", "r²SCAN": -8.26, "HSE06": -8.33, "PBEsol": -8.3}, {"member": "hydroxylated hexagonal La₂O₃(0001), with 10.0 OH per nm²", "note": "1s of F, bonded to 3 La of the surface; counted from free F2's F bonded to F; its own record has a doubt; its sort is unchecked against measurements. Its energy was slow to settle, as La₂O₃'s is without a hole too.", "r²SCAN": -9.26, "HSE06": -9.35, "PBEsol": -9.35}, {"member": "hydroxylated monoclinic HfO₂(-111), with 2.3 terminal OH and 2.3 bridging OH per nm²", "note": "1s of F, bonded to Hf of the surface; counted from free F2's F bonded to F; its sort is unchecked against measurements", "r²SCAN": -7.56, "HSE06": -7.62, "PBEsol": -7.6}], "agreement": {"margin": 0.1, "all methods": {"on_each_member's_sign": {"agree": 5, "disagree": 0}, "on_each_pair's_order": {"agree": 10, "disagree": 0}}, "HSE06 against r²SCAN": {"on_each_member's_sign": {"agree": 5, "disagree": 0}, "on_each_pair's_order": {"agree": 10, "disagree": 0}, "mean_difference": -0.044, "mean_absolute_difference_as_percent_of_the_mean_size": 0.8, "mean_absolute_difference_in_changes_between_members_as_percent_of_their_mean_size": 2.5}, "PBEsol against r²SCAN": {"on_each_member's_sign": {"agree": 5, "disagree": 0}, "on_each_pair's_order": {"agree": 10, "disagree": 0}, "mean_difference": -0.09, "mean_absolute_difference_as_percent_of_the_mean_size": 1.2, "mean_absolute_difference_in_changes_between_members_as_percent_of_their_mean_size": 3.0}}}, {"quantity": "shift from the substrate's own line, of a surface atom that the species has changed, in eV", "methods_and_checks": ["Plane-wave PAW DFT in VASP 6.6.1, as the difference of total energies with and without a core hole, corrected on a surface for the hole's periodic images. Each functional takes the same structure, which r²SCAN+rVV10 in our DFT code relaxed, mostly from a learned potential's proposal. Each element's binding energies are tied to one measured line, so the functionals' agreement on their size shows little, and it's their changes between members that test them. The runs have a frozen core, and on our test molecules r²SCAN's 2p shifts of Al, Si, P and S were on average 6 to 7% larger than all-electron PySCF's, by up to 0.6 eV, and some metals' were off by as large a share or more. A small shift whose initial- and final-state parts nearly cancel can be off by a larger one. A member with unlike atoms of an element gives the sort that its note names. Unless the quantity names an element, that atom can be of another element from one member to the next, as the one that binds comes first. Outside metals each face has its own zero, its vacuum level, so a change of binding energy between faces includes that of their potentials, and spectra wouldn't show it as it stands. Members can differ in their site and coverage, and their own records have the known errors."], "members": [{"member": "α-cristobalite SiO₂(101) with 4.9 single silanols per nm²", "note": "2p3/2 of surface Si bonded to 3 O, and to F of the species; its sort is unchecked against measurements", "r²SCAN": 0.42, "HSE06": 0.44, "PBEsol": 0.41}, {"member": "hydroxylated anatase TiO₂(001), with 4.7 terminal OH per nm²", "note": "2p3/2 of surface Ti bonded to 5 O, and to F of the species; its sort is unchecked against measurements", "r²SCAN": 0.02, "HSE06": -0.03, "PBEsol": 0.02}, {"member": "hydroxylated monoclinic ZrO₂(-111), with 4.5 bridging OH per nm²", "note": "3d5/2 of surface Zr bonded to 6 O, and to F of the species; its sort is unchecked against measurements", "r²SCAN": 0.2, "HSE06": 0.21, "PBEsol": 0.2}, {"member": "hydroxylated hexagonal La₂O₃(0001), with 10.0 OH per nm²", "note": "1s of surface O bonded to 5 La; its own record has a doubt; its sort is unchecked against measurements. Its energy was slow to settle, as La₂O₃'s is without a hole too.", "r²SCAN": -0.22, "HSE06": -0.25, "PBEsol": -0.25}, {"member": "hydroxylated monoclinic HfO₂(-111), with 2.3 terminal OH and 2.3 bridging OH per nm²", "note": "4f7/2 of surface Hf bonded to 6 O, and to F of the species; its sort is unchecked against measurements", "r²SCAN": 0.1, "HSE06": 0.11, "PBEsol": 0.1}], "agreement": {"margin": 0.1, "all methods": {"on_each_member's_sign": {"agree": 3, "disagree": 0, "too_close_to_tell": 2}, "on_each_pair's_order": {"agree": 8, "disagree": 0, "too_close_to_tell": 2}}, "HSE06 against r²SCAN": {"on_each_member's_sign": {"agree": 3, "disagree": 0, "too_close_to_tell": 2}, "on_each_pair's_order": {"agree": 8, "disagree": 0, "too_close_to_tell": 2}, "mean_difference": -0.008, "mean_absolute_difference_as_percent_of_the_mean_size": 12.5, "mean_absolute_difference_in_changes_between_members_as_percent_of_their_mean_size": 12.3}, "PBEsol against r²SCAN": {"on_each_member's_sign": {"agree": 3, "disagree": 0, "too_close_to_tell": 2}, "on_each_pair's_order": {"agree": 8, "disagree": 0, "too_close_to_tell": 2}, "mean_difference": -0.008, "mean_absolute_difference_as_percent_of_the_mean_size": 4.2, "mean_absolute_difference_in_changes_between_members_as_percent_of_their_mean_size": 4.8}}}]}